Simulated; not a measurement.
{"formula": "Ni2RhPd", "space_group": "Pmmm", "property": "optical response and colour of a metal", "method": {"name": "r²SCAN", "program": "dft", "known_error": "In our tests on 21 metals, its reflectance near 633 nm missed the measured one by 4 percentage points in the median, but by 19 to 28 in copper, TiN and AuAl₂, and in an earlier test by 38 in VN."}, "notes": ["The spectrum is that of independent particles, without local fields or spin–orbit coupling. The free electrons' damping isn't calculated, but taken as 0.1 eV. The transitions between bands are smeared by 0.1 eV, and their lifetimes, which would smooth peaks and dips, are left out.", "A reflectance is a flat surface's at normal incidence, and the colour is that of its mirror reflection in daylight. They and ε are means over polarisations. The film is free-standing and has that mean ε, and the sunlight is AM1.5G. The sphere is far smaller than the wavelength, and a value for a range is a mean over photon energy.", "These are the figures of the magnetic order that is given, and can change much with that order. The plasma energy and colour can be far off if the moments are false.", "The lowest plasmon is taken as the first energy at which ε₁ rises through zero with an ε₂ under 2, or under 5 if that zero is sharp.", "The remaining notes are on the crystal's structure and ground state.", "r²SCAN can give a metal moments that are too large, or that the real one lacks, and can choose the wrong order."], "caution": "The crystal's structure or ground state is in some doubt; see the notes after the results.", "values": {"unscreened_plasma_energy_of_free_electrons_eV": 6.39, "least_unscreened_plasma_energy_over_polarisations_eV": 5.89, "polarisation_of_plasmon_and_onset": "along a", "lowest_plasmon_eV": null, "interband_onset_eV": null, "reflectance_percent": {"450 nm": 68, "550 nm": 72, "633 nm": 75, "650 nm": 75}, "permittivity_at_633_nm": {"ε1": -21, "ε2": 25}, "interband_ε2": {"0.5 eV": 88, "0.75 eV": 81, "1 eV": 53, "1.25 eV": 41, "1.5 eV": 37, "2 eV": 23, "3 eV": 12, "5 eV": 4.6}, "plasmonic_quality_−ε1/ε2_at_633_nm": 0.84, "colour_CIELAB": {"L*": 88, "a*": 1, "b*": 3, "C*": 3}, "sunlight_absorbed_by_an_opaque_piece_percent": 25, "daylight_through_a_10_nm_film_percent": 18, "width_of_hyperbolic_range_eV": 0.0, "absorption_of_a_small_sphere_in_water_um2_per_um3": {"400 to 700 nm": 12, "700 to 1350 nm": 2.7}, "mean_interband_ε2_from_800_to_2500_nm": 58}, "structure": {"cell": {"a": 2.646, "b": 3.585, "c": 5.344}, "sites": [["Ni", "2q", 0, 0, 0.2396], ["Rh", "1f", 0.5, 0.5, 0], ["Pd", "1h", 0.5, 0.5, 0.5]], "relaxed_in": "r²SCAN", "starting_structure": "a calculated one from the Alexandria database"}, "ground_state": {"method": "r²SCAN", "program": "dft", "energy_above_hull_meV_per_atom": 40, "magnetic_order": "ferromagnetic"}, "notes_on_the_results": {"notes": ["The free electrons' plasma energy is 6.39 eV (6.9 along a, 5.9 along b and 6.4 along c). The plasmon is given for light polarised along a, where the crystal conducts best. That polarisation's ε₁ first rises through zero at 8.21 eV, but with an ε₂ of 2.1 that is too damped to count as a plasmon. With such a loss a zero counts only if its width is under a fifth of its energy, and this one's width is 3.36 eV. That polarisation has no plasmon up to 24 eV.", "For light polarised along a, the ε₂ of the transitions between bands is already over 1 at 0.3 eV, the lowest energy that is looked at, so no onset is given.", "At 633 nm, depending on the polarisation, it reflects 76% along a, 74% along b and 74% along c, a contrast of 3 points by the unrounded values.", "The absorption of a small sphere of it in water has no strong, clear peak between 0.5 and 5 eV, but rises to 115 μm² per μm³ by 5 eV. The sphere's plasmon needs ε₁ near −3.5 and a small ε₂.", "The remaining notes are on the crystal's structure and ground state.", "The ground state leaves out spin–orbit coupling, which is strong on Rh, and can change or remove the moments, and with them the order and any gap."]}, "run_times": {"this_property": ["r²SCAN single point with independent-particle optics (4 atoms, 4,200 k-points, 2,100-point k-mesh for the optics, 77 bands, k·p interpolation between the k-points, spin-polarised): 2.1 min on 16 vCPUs (Intel Xeon)."]}}